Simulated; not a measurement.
{"formula": "Ta2Al", "space_group": "P4_2/mnm", "property": "relaxed structure and ground state", "method": {"name": "r²SCAN", "program": "VASP 6.6.1", "in_general": "The crystal is relaxed with density functional theory in VASP, a plane-wave PAW code, using r²SCAN, a meta-GGA functional, with spin. DFT starts from a learned potential's guess (PET-MAD or PET-OMat) where that lies near the starting structure, and from the starting structure too where the guess goes far. A few collinear magnetic orders are tried wherever a moment survives, and the relaxation keeps the starting symmetry unless such an order lowers it. All this is at 0 K, for perfectly ordered crystals, without zero-point energy, spin–orbit coupling, a Hubbard U or long-range dispersion forces. VASP gives the energies, forces and stresses, and our own optimiser moves the atoms and the cell, with the stress corrected for the finite cutoff."}, "values": {"volume_Å3_per_atom": 16.92, "density_g_per_cm3": 12.72, "formation_energy_eV_per_atom": -0.301, "cohesive_energy_eV_per_atom": 6.77, "band_gap_eV": 0.0, "magnetic_order": "none"}, "structure": {"cell": {"a": 9.893, "c": 5.187}, "sites": [["Ta", "4f", 0.398, 0.398, 0], ["Ta", "8i", 0.1292, 0.4643, 0], ["Ta", "8j", 0.1815, 0.1815, 0.2517], ["Al", "2a", 0, 0, 0], ["Al", "8i", 0.0663, 0.7377, 0]], "relaxed_in": "r²SCAN", "starting_structure": "a calculated one from the Materials Project", "before_relaxation": {"space_group": "P4_2/mnm", "cell": {"a": 9.905, "c": 5.195}, "sites": [["Ta", "4f", 0.398, 0.398, 0], ["Ta", "8i", 0.1292, 0.4642, 0], ["Ta", "8j", 0.1814, 0.1814, 0.2518], ["Al", "2a", 0, 0, 0], ["Al", "8i", 0.0664, 0.7376, 0]]}}, "notes_on_the_results": {"notes": ["Relaxed Ta₂Al: space group P4_2/mnm, 30 atoms in the primitive cell, 16.92 Å³ per atom, 12.72 g/cm³", "Neighbours: Ta1 has 9 Ta at 2.74 to 3.30 Å and 6 Al (2 at 2.96 and 4 at 3.06 Å). Ta2 has 10 Ta (2 at 2.65 to 2.74 and 8 at 3.13 to 3.20 Å) and 4 Al (2 at 2.78 and 2 at 2.82 Å). Ta3 has 9 Ta (2 at 2.58 to 2.61 and 7 at 3.13 to 3.30 Å) and 5 Al (3 at 2.86 and 2 at 2.89 Å). Al1 has 4 Al at 2.68 Å and 8 Ta (4 at 2.86 and 4 at 2.96 Å) [icosahedron]. Al2 has 2 Al at 2.68 and 2.74 Å and 10 Ta at 2.78 to 3.06 Å [icosahedron].", "Formation energy: −0.301 eV per atom, from bcc Ta (space group Im-3m) and fcc Al (space group Fm-3m).", "Cohesive energy: 6.77 eV per atom, from free atoms. The elements' own are Ta 7.90, Al 3.60. These all leave out spin–orbit coupling, which usually lowers a free atom's energy more than a bound one's, and so would probably lower the crystal's cohesive energy by up to about 0.30 eV per atom.", "Magnetism: no moments. No lower state came from starting with parallel spins.", "Band gap (r²SCAN): none, so it is a metal. The density of states at the Fermi level, averaged over about 0.1 eV, is 0.54 per eV per atom."]}, "run_times": {"this_calculation": ["The learned potential PET-MAD, first guess at the structure, which DFT may not use (30 atoms): 12 s on 4 vCPUs (Intel Xeon).", "VASP, r²SCAN single point, 2 runs (30 atoms, light settings): 13 min (12 k-points, spin-polarised) and 14 min (54 k-points) on 4 vCPUs (AMD EPYC).", "VASP, r²SCAN single point, 2 runs (30 atoms): 8.7 min (90 k-points) and 9.2 min (54 k-points, spin-polarised, light settings) on 16 vCPUs (AMD EPYC).", "The learned potential PET-OMat, finite-difference Hessian to precondition DFT's relaxation (30 atoms): 15 s on 4 vCPUs (AMD EPYC).", "VASP, r²SCAN relaxation (30 atoms, 54 k-points, 3 steps): 11 min on 16 vCPUs (AMD EPYC).", "VASP, r²SCAN single point with band energies (30 atoms, 80 k-points, bands at 54 k-points): 15 min on 16 vCPUs (Intel Xeon).", "Together these used 14 vCPU-hours."]}}